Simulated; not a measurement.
{"material": "amorphous SiO₂/largely crystalline HfO₂ with an oxide layer of 75% Al and 25% W", "family": "dipole layers between amorphous silica and largely crystalline hafnia", "design": {"dopant": "W", "codopant": "Al", "share": 75}, "added_cations_1e14_per_cm2": {"Al": 5.44, "W": 1.81}, "method": "Learned potentials made this structure. NEP89 quenched the two films, and PET-MAD relaxed them, and then, with every mass set to 25 u, melted the middle of the stack at 5000 K, held it at 3200 K for 4.5 ps, cooled it to 1400 K in 9 ps and then to 100 K, and relaxed it. r²SCAN at 500 eV (PAW, Γ point, dipole correction) then relaxed it for up to 12 steps, towards 0.12 eV/Å. Atoms tagged 0 stayed where the potentials put them, and those tagged 2 moved as one body. The undoped stacks' and crystalline oxides' values were calculated beforehand in the DFT code, with the same PAW files. A threshold shift is the vacuum step of a blank, which is the same stack with a layer of HfO₂, less this stack's.", "check_against_measurements": "This method missed its check: for six elements, differences between mean shifts were 0.32 V off, where 0.25 was allowed and predicting no change gives 0.44. That supports a large change's direction, and not its size. The other quantities are unchecked. Measured with Al alone, in other stacks: +40 mV for each 10¹⁴/cm² (Suarez-Segovia et al., IEEE Electron Device Letters), and +0.12 V for 0.56 nm of its oxide (Zheng et al., IEEE Transactions on Electron Devices, 2022). No measured shift was compared for W.", "limits": "There is no silicon channel, gate metal or fixed charge, and the layer was put at the interface by hand. The potentials have no explicit long-range electrostatics. PET-MAD's energies favour large dipoles more than r²SCAN's do, so it probably exaggerates differences between layers. The slab's free faces can set its gap. The melt's height is fixed by an assumed volume for each oxide, which the added thickness mostly repeats.", "note": "This is one small glass. Its step scatters from glass to glass by 0.6 to 1.2 V, depending on the layer, so only the mean of many is a prediction. A state's shares are as the DFT code divides it among the atoms, and another division would give other shares.", "zero_of_the_shifts": "The blank only adds HfO₂ to HfO₂, which should shift nothing, yet its vacuum step lies 0.26 ± 0.05 V from that of the stack with no layer, for an unknown cause. So the zero of these shifts is unsure by about that much, and those from the blank were mostly more negative than the measured ones.", "threshold_shift_of_all_cells_V": {"mean": 0.065, "standard_error": 0.077, "cells": 125, "mean_from_the_stack_with_no_layer": 0.329}, "r2SCAN": {"vacuum_step_hafnia_less_silica_eV": -0.828, "slab_gap_eV": 2.877, "highest_filled_state_shares": {"O": 0.95, "Si": 0.0, "Hf": 0.01, "Al": 0.04, "W": 0.0}, "lowest_empty_state_shares": {"O": 0.38, "Si": 0.0, "Hf": 0.05, "Al": 0.02, "W": 0.55}, "threshold_shift_V": -0.138, "largest_force_left_eV_per_angstrom": 0.073, "dopants": {"Al": {"effective_coordination_number": 4.01, "oxygen_bond_angstrom": 1.782, "share_of_its_oxygens_on_Si": 0.29, "share_of_its_oxygens_on_Hf": 0.57}, "W": {"effective_coordination_number": 5.58, "oxygen_bond_angstrom": 1.888, "share_of_its_oxygens_on_Si": 0.25, "share_of_its_oxygens_on_Hf": 0.58}}, "Si_O_Si_bridges": 42, "oxygens_on_one_Si": 11, "O_O_bonds": 0}, "HSE06_on_that_structure": {"vacuum_step_hafnia_less_silica_eV": -0.912, "slab_gap_eV": 3.995}, "structure_from_the_learned_potentials": {"cell_angstrom": [10.5, 10.5, 29.0], "elements": "O Si Si Si O O O Si O O O O O O O Si O O Si Si O O Si O O Si O O Si O Si O Si O Si O O O Si O O O O O Si Si O O O Si O O O O Si O O Si O O O O O Si O Si O Si Si Si O O O O Hf O O O Hf Hf O Hf O Hf Hf O O Hf O O O O Hf O O O O Hf Hf O O O Hf O O Hf O O O O Hf O Hf Hf O O Hf Hf Hf O O O O O O O O O Hf O O Hf Hf Hf Hf O O O O Hf O O O O Al W O O Al O O O W Al O O O O Al O O O O Al O O Al", "tags": "00010101100101010011101101110001011110000001000010010101011110101100010112121211111222221212111212222222112122211212121121221211112122121122211111111111111111111111111", "positions_angstrom": [[7.743, 0.365, 5.606], [9.655, 6.299, 8.225], [7.18, 1.645, 6.481], [8.284, 8.086, 10.566], [1.966, 5.513, 5.808], [2.897, 4.027, 9.809], [10.245, 7.582, 7.44], [2.576, 9.639, 10.343], [2.163, 0.672, 10.766], [6.762, 8.245, 5.412], [7.498, 1.3, 8.059], [0.033, 2.603, 10.701], [8.402, 5.485, 7.574], [5.83, 0.515, 11.736], [0.429, 5.288, 8.146], [9.283, 2.985, 11.733], [3.124, 0.401, 6.832], [3.268, 7.054, 7.57], [0.066, 9.561, 11.861], [3.472, 5.257, 10.743], [7.498, 6.923, 11.407], [9.973, 4.476, 5.855], [8.098, 5.688, 12.292], [5.564, 8.747, 12.972], [5.882, 6.712, 7.399], [10.364, 6.171, 14.427], [10.247, 0.036, 10.601], [7.423, 9.413, 9.986], [1.796, 0.036, 7.702], [5.55, 1.588, 6.282], [4.544, 6.226, 8.157], [1.503, 8.65, 11.332], [3.195, 3.532, 8.249], [9.134, 7.101, 9.548], [1.936, 7.255, 12.381], [0.677, 7.17, 13.354], [3.202, 7.549, 13.246], [1.057, 1.199, 8.597], [6.973, 10.341, 8.608], [4.412, 6.795, 5.272], [4.245, 4.676, 7.775], [9.366, 8.758, 5.42], [4.045, 2.17, 8.358], [4.258, 4.828, 12.113], [7.913, 9.271, 6.001], [8.308, 4.665, 6.177], [7.144, 5.593, 5.373], [2.264, 9.379, 8.748], [2.177, 6.125, 11.254], [2.872, 6.86, 5.993], [5.365, 10.351, 8.25], [4.446, 6.208, 9.793], [7.734, 9.245, 7.649], [4.048, 9.31, 10.836], [6.051, 6.814, 5.787], [8.85, 4.536, 11.409], [7.751, 3.126, 6.151], [6.846, 1.513, 12.483], [7.587, 1.009, 13.799], [0.614, 10.249, 13.181], [6.748, 5.099, 12.982], [1.903, 3.441, 7.237], [0.828, 4.878, 14.566], [0.908, 4.65, 6.714], [9.298, 8.597, 11.765], [4.746, 9.911, 12.236], [0.64, 10.018, 6.731], [0.274, 8.526, 6.24], [4.538, 0.976, 7.4], [0.73, 1.255, 10.172], [1.712, 7.989, 5.602], [7.928, 2.099, 11.407], [8.756, 3.762, 15.781], [2.161, 5.792, 21.906], [10.058, 2.122, 19.585], [10.134, 2.297, 21.7], [3.29, 3.87, 19.28], [2.162, 9.293, 21.909], [4.523, 2.372, 19.707], [7.497, 3.78, 17.272], [8.236, 2.686, 18.891], [2.356, 7.537, 18.382], [10.112, 0.7, 15.972], [3.628, 9.291, 23.307], [6.292, 0.548, 22.205], [7.407, 2.3, 21.908], [4.88, 5.798, 21.723], [6.292, 7.546, 22.205], [0.486, 3.992, 19.944], [4.923, 0.545, 23.68], [8.97, 0.216, 18.921], [7.738, 4.048, 23.724], [10.223, 9.264, 19.508], [3.302, 1.199, 17.278], [5.833, 4.073, 20.163], [7.405, 9.298, 21.91], [3.611, 3.655, 14.395], [3.628, 2.291, 23.307], [8.884, 2.297, 23.288], [10.177, 7.547, 23.654], [7.736, 0.55, 23.722], [10.133, 5.796, 21.7], [3.627, 5.792, 23.305], [4.879, 9.297, 21.724], [3.508, 7.566, 19.931], [8.926, 1.939, 14.977], [2.48, 7.541, 23.723], [5.098, 6.09, 14.765], [2.48, 4.042, 23.723], [4.923, 7.543, 23.68], [1.048, 0.542, 22.188], [7.097, 7.246, 16.559], [1.283, 0.61, 16.924], [1.048, 4.042, 22.185], [1.01, 9.307, 17.974], [2.479, 0.541, 23.728], [10.161, 5.885, 19.462], [8.884, 5.796, 23.287], [5.01, 5.873, 19.492], [6.048, 7.515, 20.007], [10.178, 4.043, 23.656], [4.042, 6.599, 17.623], [10.175, 0.546, 23.655], [4.923, 4.045, 23.681], [9.268, 7.667, 18.612], [4.88, 2.298, 21.724], [3.675, 0.564, 19.895], [2.478, 9.983, 15.572], [4.72, 9.418, 19.631], [9.964, 6.824, 15.844], [2.162, 2.29, 21.909], [4.318, 2.71, 16.322], [1.047, 7.543, 22.185], [8.884, 9.296, 23.288], [7.205, 0.88, 18.281], [7.407, 5.797, 21.908], [0.851, 7.539, 20.051], [5.995, 5.156, 17.722], [7.738, 7.546, 23.722], [6.292, 4.047, 22.206], [10.133, 9.296, 21.7], [2.591, 3.801, 16.662], [0.7, 0.531, 20.119], [8.815, 5.272, 18.075], [1.905, 3.63, 14.998], [4.282, 10.052, 16.412], [5.807, 2.73, 12.951], [3.496, 9.18, 17.926], [1.812, 3.948, 18.3], [3.541, 0.065, 13.093], [1.758, 1.858, 14.904], [9.714, 2.712, 13.244], [5.264, 4.299, 13.705], [2.083, 0.346, 13.987], [7.55, 1.685, 16.534], [5.73, 10.031, 17.712], [5.604, 2.445, 17.952], [1.283, 5.718, 18.243], [4.732, 7.659, 14.004], [0.847, 2.361, 18.033], [9.002, 5.998, 13.566], [5.92, 3.735, 15.42], [4.735, 8.512, 15.582], [8.686, 6.864, 17.07], [6.213, 0.544, 20.07], [4.94, 0.93, 15.439], [5.548, 6.472, 16.548]]}, "structure_after_r2SCAN": {"cell_angstrom": [10.5, 10.5, 29.0], "elements": "O Si Si Si O O O Si O O O O O O O Si O O Si Si O O Si O O Si O O Si O Si O Si O Si O O O Si O O O O O Si Si O O O Si O O O O Si O O Si O O O O O Si O Si O Si Si Si O O O O Hf O O O Hf Hf O Hf O Hf Hf O O Hf O O O O Hf O O O O Hf Hf O O O Hf O O Hf O O O O Hf O Hf Hf O O Hf Hf Hf O O O O O O O O O Hf O O Hf Hf Hf Hf O O O O Hf O O O O Al W O O Al O O O W Al O O O O Al O O O O Al O O Al", "tags": "00010101100101010011101101110001011110000001000010010101011110101100010112121211111222221212111212222222112122211212121121221211112122121122211111111111111111111111111", "positions_angstrom": [[7.743, 0.365, 5.606], [9.655, 6.299, 8.225], [7.18, 1.645, 6.481], [8.222, 8.085, 10.515], [1.966, 5.513, 5.808], [2.846, 4.029, 9.777], [10.245, 7.582, 7.44], [2.513, 9.654, 10.328], [2.076, 0.674, 10.773], [6.762, 8.245, 5.412], [7.498, 1.3, 8.059], [-0.044, 2.625, 10.578], [8.402, 5.485, 7.574], [5.734, 0.52, 11.473], [0.429, 5.288, 8.146], [9.166, 3.012, 11.545], [3.124, 0.401, 6.832], [3.268, 7.054, 7.57], [-0.036, 9.566, 11.778], [3.372, 5.303, 10.658], [7.374, 6.92, 11.275], [9.973, 4.476, 5.855], [8.002, 5.674, 12.118], [5.566, 8.76, 12.801], [5.882, 6.712, 7.399], [10.267, 6.185, 14.244], [10.154, 0.043, 10.52], [7.392, 9.424, 9.967], [1.796, 0.036, 7.702], [5.55, 1.588, 6.282], [4.544, 6.226, 8.157], [1.408, 8.669, 11.244], [3.195, 3.532, 8.249], [9.131, 7.118, 9.532], [1.845, 7.276, 12.246], [0.618, 7.223, 13.252], [3.164, 7.575, 13.02], [1.057, 1.199, 8.597], [6.973, 10.341, 8.608], [4.412, 6.795, 5.272], [4.245, 4.676, 7.775], [9.366, 8.758, 5.42], [4.045, 2.17, 8.358], [4.163, 4.892, 12.005], [7.913, 9.271, 6.001], [8.308, 4.665, 6.177], [7.144, 5.593, 5.373], [2.264, 9.379, 8.748], [2.044, 6.139, 11.116], [2.872, 6.86, 5.993], [5.365, 10.351, 8.25], [4.403, 6.24, 9.776], [7.734, 9.245, 7.649], [3.987, 9.263, 10.729], [6.051, 6.814, 5.787], [8.76, 4.563, 11.198], [7.751, 3.126, 6.151], [6.729, 1.536, 12.226], [7.454, 0.989, 13.528], [0.517, 10.282, 13.069], [6.696, 5.03, 12.828], [1.903, 3.441, 7.237], [0.725, 4.89, 14.335], [0.908, 4.65, 6.714], [9.214, 8.588, 11.723], [4.714, 9.904, 12.076], [0.64, 10.018, 6.731], [0.274, 8.526, 6.24], [4.538, 0.976, 7.4], [0.662, 1.259, 10.142], [1.712, 7.989, 5.602], [7.817, 2.138, 11.166], [8.61, 3.727, 15.551], [1.883, 5.724, 21.598], [9.833, 2.068, 19.284], [9.856, 2.229, 21.391], [3.054, 3.819, 19.02], [1.884, 9.224, 21.601], [4.269, 2.291, 19.409], [7.299, 3.755, 16.999], [8.012, 2.653, 18.621], [2.117, 7.475, 18.066], [9.991, 0.693, 15.727], [3.349, 9.223, 22.998], [6.014, 0.48, 21.896], [7.129, 2.231, 21.599], [4.601, 5.729, 21.414], [6.014, 7.478, 21.897], [0.251, 3.941, 19.652], [4.644, 0.477, 23.371], [8.739, 0.176, 18.63], [7.46, 3.98, 23.415], [9.98, 9.208, 19.208], [3.156, 1.16, 17.049], [5.579, 3.998, 19.86], [7.126, 9.23, 21.602], [3.492, 3.642, 14.167], [3.349, 2.223, 22.998], [8.606, 2.228, 22.979], [9.898, 7.479, 23.346], [7.458, 0.481, 23.414], [9.854, 5.728, 21.391], [3.348, 5.723, 22.996], [4.601, 9.229, 21.415], [3.241, 7.493, 19.624], [8.758, 1.905, 14.76], [2.201, 7.473, 23.415], [4.965, 6.047, 14.518], [2.201, 3.973, 23.414], [4.644, 7.475, 23.372], [0.769, 0.474, 21.879], [6.914, 7.16, 16.222], [1.126, 0.546, 16.704], [0.769, 3.973, 21.876], [0.788, 9.241, 17.687], [2.201, 0.473, 23.419], [9.924, 5.833, 19.173], [8.606, 5.727, 22.979], [4.749, 5.791, 19.193], [5.79, 7.447, 19.699], [9.9, 3.975, 23.347], [3.811, 6.551, 17.312], [9.897, 0.478, 23.347], [4.644, 3.977, 23.373], [9.021, 7.632, 18.323], [4.602, 2.23, 21.416], [3.42, 0.479, 19.614], [2.322, 9.933, 15.334], [4.478, 9.349, 19.338], [9.835, 6.826, 15.65], [1.884, 2.222, 21.601], [4.126, 2.654, 16.059], [0.768, 7.474, 21.877], [8.605, 9.228, 22.979], [6.984, 0.871, 18.019], [7.128, 5.729, 21.6], [0.596, 7.481, 19.747], [5.77, 5.118, 17.45], [7.459, 7.478, 23.413], [6.014, 3.979, 21.897], [9.854, 9.228, 21.391], [2.424, 3.775, 16.422], [0.464, 0.471, 19.803], [8.578, 5.248, 17.793], [1.779, 3.627, 14.757], [4.123, 9.999, 16.15], [5.662, 2.717, 12.694], [3.278, 9.122, 17.628], [1.586, 3.908, 18.028], [3.5, 0.035, 12.932], [1.708, 1.854, 14.684], [9.565, 2.729, 13.058], [5.166, 4.274, 13.516], [2.026, 0.351, 13.788], [7.369, 1.637, 16.265], [5.537, 9.973, 17.445], [5.401, 2.411, 17.673], [1.045, 5.655, 17.95], [4.698, 7.636, 13.762], [0.652, 2.323, 17.756], [8.933, 6.024, 13.35], [5.796, 3.668, 15.195], [4.615, 8.462, 15.341], [8.486, 6.829, 16.79], [5.948, 0.503, 19.775], [4.762, 0.879, 15.169], [5.344, 6.441, 16.297]]}, "run_times": ["melt and quench of 2 cells with the learned potential PET-MAD, 64 runs (167 atoms): 2,477 to 5,431 s each on 4 vCPUs (AMD EPYC, Intel Xeon).", "r²SCAN relaxation, 128 runs (167 atoms): 90 to 1,024 s each on 16 vCPUs (AMD EPYC, Intel Xeon).", "HSE06 single point, 4 runs (167 atoms): 403 to 511 s each on 16 vCPUs (AMD EPYC)."]}